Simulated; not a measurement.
{"formula": "K3SrCd2Cl9", "space_group": "P-3m1", "property": "electric field gradients and quadrupole couplings", "method": {"name": "r²SCAN+rVV10", "program": "dft", "known_error": "In our tests on 74 crystals, 83 quadrupole couplings of various elements lay typically 10% from the measured ones, and within 25% four times in five, though small ones can be far off."}, "notes": ["The gradients are for atoms at rest. Vzz is the tensor's principal value of largest size. A coupling is the size of eQVzz/h, for the isotope's tabulated quadrupole moment Q (Stone, IAEA, INDC(NDS)-0833, 2021). A site's number counts its element's sites in the structure's order.", "The remaining notes are on the crystal's structure and ground state.", "The gap of a halide in r²SCAN+rVV10 is typically 25 to 35% too narrow, by our tests."], "structure": {"cell": {"a": 7.371, "c": 9.591}, "sites": [["K", "1a", 0, 0, 0], ["K", "2d", "1/3", "2/3", 0.2619], ["Sr", "1b", 0, 0, 0.5], ["Cd", "2d", "1/3", "2/3", 0.8372], ["Cl", "3e", 0.5, 0, 0], ["Cl", "6i", 0.1659, 0.8341, 0.6922]], "relaxed_in": "r²SCAN+rVV10", "starting_structure": "a calculated one from the Alexandria database"}, "values": {"sites": {"K1": {"Vzz_1e21_V_per_m2": -0.3, "asymmetry": 0.0, "isotope": "39K", "quadrupole_coupling_size_MHz": 0.434, "highest_NQR_line_MHz": 0.217}, "K2": {"Vzz_1e21_V_per_m2": 0.125, "asymmetry": 0.0, "isotope": "39K", "quadrupole_coupling_size_MHz": 0.182, "highest_NQR_line_MHz": 0.091}, "Sr": {"Vzz_1e21_V_per_m2": -4.12, "asymmetry": 0.0, "isotope": "87Sr", "quadrupole_coupling_size_MHz": 30.4, "highest_NQR_line_MHz": 5.07}, "Cd": {"Vzz_1e21_V_per_m2": 0.77, "asymmetry": 0.0}, "Cl1": {"Vzz_1e21_V_per_m2": 10.2, "asymmetry": 0.09, "Vzz_axis": "towards a neighbouring Cd", "isotope": "35Cl", "quadrupole_coupling_size_MHz": 20.2, "highest_NQR_line_MHz": 10.1}, "Cl2": {"Vzz_1e21_V_per_m2": 6.98, "asymmetry": 0.18, "Vzz_axis": "along its bonds to Cd and Sr", "isotope": "35Cl", "quadrupole_coupling_size_MHz": 13.8, "highest_NQR_line_MHz": 6.94}}}, "ground_state": {"method": "r²SCAN+rVV10", "program": "dft", "energy_above_hull_meV_per_atom": 89, "magnetic_order": "none"}, "notes_on_the_results": {"notes": ["By Löwdin's projections, Cl1's p orbital along the axis of Vzz holds 1.83 electrons, and the two across it 1.96 each on average; Cl2's p orbital along the axis of Vzz holds 1.81 electrons, and the two across it 1.92 each on average. These counts move charge from anions to cations, so they compare only between sites with like neighbours, and to about 0.03 electron. In our tests an imbalance of under 0.2 electron followed the gradient poorly."]}, "run_times": {"this_property": ["r²SCAN+rVV10 single point with electric field gradients (15 atoms, 100 k-points): 29 s on 4 vCPUs (Intel Xeon).", "r²SCAN+rVV10 single point (15 atoms, 100 k-points): 39 s on 4 vCPUs (Intel Xeon).", "Together these used 4.5 vCPU-minutes."]}}